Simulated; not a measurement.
{"formula": "LaNi4B", "space_group": "P6/mmm", "property": "surface energy and work function", "of": {"face": "(1 0 -1 0)", "terminations": ["La2Ni2, with NiB at 1.46 Å beneath it as cut", "NiB, with 4 Ni at 0.73 Å beneath it as cut"]}, "method": {"name": "r²SCAN on a slab", "program": "dft", "known_error": "In our r²SCAN tests, work functions were 0.2 eV too low on average and up to 0.7 (37 faces of 16 crystals), and five elements' mean surface energies within 21% of measurement; compounds' are untested."}, "notes": ["The slab has no spin, so any moment that Ni would take up at the face is left out.", "The surface stress is rough: in our test on one face of a metal, it went from 0.8 to 1.9 N/m with the mesh and the thickness.", "The cut breaks 31.3 La–Ni (2.91 to 3.26 Å), 19.9 Ni–Ni (2.51 to 2.93 Å), 8.5 La–B (2.93 Å) and 5.7 Ni–B (2.04 Å) bonds per nm², for the two new faces together.", "The slab's two sides differ, so its energy and stress are their means, and any pair of numbers is in the order of the terminations.", "The slab is bare and stoichiometric. A learned potential (PET-OMat) chose its cut and starting positions, from which r²SCAN relaxed it, with its middle held. A reconstruction may have been missed, and no other thickness was tried."], "structure": {"cell": {"a": 5.074, "c": 6.931}, "sites": [["La", "1a", 0, 0, 0], ["La", "1b", 0, 0, 0.5], ["Ni", "2c", "1/3", "2/3", 0], ["Ni", "6i", 0.5, 0, 0.2946], ["B", "2d", "1/3", "2/3", 0.5]], "relaxed_in": "r²SCAN", "starting_structure": "a calculated one from the Materials Project", "slab": {"atoms": 36, "thickness_A": 13.2, "surface_cell": {"a": 5.07, "b": 6.93, "gamma": 90.0}}}, "values": {"mean_surface_energy_J_per_m2": 1.86, "work_function_eV": [3.3, 5.17], "mean_tensile_surface_stress_averaged_over_directions_N_per_m": 2.1, "outer_atoms_move_out_from_slab_middle_A": [{"Ni": -0.1, "La": {"least": -0.23, "greatest": 0.26}}, {"Ni": -0.56, "B": -0.12}]}, "ground_state": {"method": "r²SCAN", "program": "dft", "energy_above_hull_meV_per_atom": 0, "magnetic_order": "none"}, "run_times": {"this_property": ["The learned potential PET-OMat, first guess at the structure, which DFT may not use (12 atoms): 9 s on 4 vCPUs (AMD EPYC).", "The learned potential PET-OMat, screening and relaxations of candidate slabs, 3 runs (at most 112 atoms): from 73 s (1 face) to 2.2 min (12 faces) on 16 vCPUs, summing to 4.9 min.", "r²SCAN relaxation in a fixed cell, 4 runs (cell with vacuum): from 26 s (24 atoms, 64 k-points, 4 steps) to 5.1 min (72 atoms, 20 k-points, 5 steps) on 16 vCPUs (Intel Xeon), summing to 10 min.", "r²SCAN single point, 6 runs: from 33 s (24 atoms, 121 k-points, cell with vacuum) to 6.2 min (72 atoms, 42 k-points, cell with vacuum) on 16 vCPUs (Intel Xeon), summing to 16 min.", "r²SCAN single point, 2 runs (12 atoms): 36 s (1,210 k-points) and 3.4 min (1,320 k-points) on 4 vCPUs (Intel Xeon).", "Together these used 8.6 vCPU-hours.", "These runs were for 4 cuts of its faces together."]}}